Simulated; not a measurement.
{"formula": "ScMnFe", "space_group": "Imma", "property": "orbital make-up of the electronic states", "method": {"name": "r²SCAN, with Löwdin's projections of the states", "program": "our DFT code", "known_error": "In our tests on 61 crystals, our DFT code and VASP agreed within 0.05 eV on a centre and 1 point on a share nine times in ten, but another choice of orbitals often changes a share by 10 to 60% of itself, and typically moves a centre by 0.1 eV, or by 0.3 for an early metal's d and 0.7 for a metal's p."}, "notes": ["Our DFT code projects the states on free atoms' orbitals, made orthogonal by Löwdin's method, and our own script averages over energy, so counts and shares are approximate.", "A shell's centre is the mean energy of the middle 80% of its filled states, over all its element's atoms, and its marks are the means around their 10% and 90% points. Its count includes its share of the bonds, so a formally empty shell has one too.", "Energies are from the Fermi level, and states are counted down to −12 eV, or −17 for Sc 3d. A shell may have gaps between its marks, so its centre is a mean and needn't be a level. Weight in a distant band can pull a mark far out, and the centre too.", "Densities of states are of both spins, and are converged to about 5%, except beside narrow peaks and in dips. Those at the Fermi level are averaged over about 0.1 eV, so beside a steep edge they take in its tail.", "The rest of the states lies in shells that aren't named, such as most elements' outer s, or in no orbital, as between the atoms. Most metals' empty p shells aren't projected on, so their neighbours' counts and shares take in part of that weight.", "The d shell of Sc is wide enough to take in part of the neighbours' states, so its weight in the filled states and at the Fermi level can be too high.", "The remaining notes are on the crystal's structure and ground state.", "r²SCAN puts the magnetic metals Cr, Fe and Co too low in energy beside many of their compounds, so one that has been made can seem unstable, most of all where that element is among its competing phases.", "r²SCAN can give a metal moments that are too large, or that the real one lacks, and can choose the wrong order.", "r²SCAN's large moments on Mn made several metals' volumes over 5% too large in our tests."], "caution": "The crystal's structure or ground state is in some doubt; see the notes after the results.", "structure": {"cell": {"a": 5.038, "b": 5.055, "c": 7.321}, "sites": [["Sc", "4e", 0, 0.25, 0.626], ["Mn", "4c", 0.25, 0.25, 0.25], ["Fe", "4a", 0, 0, 0]], "relaxed_in": "r²SCAN", "starting_structure": "a calculated one from the Alexandria database"}, "values": {"filled_shells": {"Sc 3d": {"electrons_per_atom": 2.0, "centre_eV": -1.54, "lower_mark_eV": -3.8, "upper_mark_eV": -0.2}, "Mn 3d": {"electrons_per_atom": 5.7, "centre_eV": -2.74, "lower_mark_eV": -3.8, "upper_mark_eV": -0.7}, "Fe 3d": {"electrons_per_atom": 6.8, "centre_eV": -2.31, "lower_mark_eV": -3.8, "upper_mark_eV": -0.6}}, "states_at_the_fermi_level_per_eV_per_atom": 1.05, "mean_states_per_eV_per_atom_in_ranges_from_the_fermi_level": {"−1.5 to 0 eV": 1.07, "−0.3 to 0 eV": 1.18, "0 to 0.3 eV": 0.89, "0 to 1.5 eV": 0.99}, "shares_at_the_fermi_level_percent": {"Sc 3d": 28, "Fe 3d": 27, "Mn 3d": 24, "the rest": 21}, "states_at_the_fermi_level_per_eV_per_atom_of_its_element": {"Sc 3d": 0.88, "Mn 3d": 0.77, "Fe 3d": 0.83}}, "ground_state": {"method": "r²SCAN", "program": "our DFT code", "energy_above_hull_meV_per_atom": 91, "magnetic_order": "antiferromagnetic"}, "notes_on_the_results": {"notes": ["Within 1.5 eV of the Fermi level the density of states, per eV and atom and averaged over about 0.1 eV, is highest (1.51) at −0.60 eV. It stays above half of that from −1.08 to +0.68 eV. Within 1.5 eV of the Fermi level it is lowest (0.65) at −1.15 eV.", "The remaining notes are on the crystal's structure and ground state.", "In its magnetic order, a distortion shifts atoms by up to 0.08 Å, which is averaged out in the structure that is given."]}, "run_times": {"this_property": ["Our DFT code, r²SCAN single point with density of states (12 atoms, 245 k-points, 1,521-point k-mesh for the density of states, spin-polarised): 74 s on 16 vCPUs (AMD EPYC)."]}}